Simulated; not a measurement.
{"material": "Pm-3m HoMg(100) on Fm-3m ErAs(100)", "family": "joints between two conductors", "design": {"substrate": "ErAs", "film": "HoMg", "fit": 1}, "method": "One abrupt interface between two stoichiometric slabs in vacuum, at 0 K, with the film strained to the substrate. Indices are on the axes of each space group's standard setting. Each crystal was relaxed beforehand in r²SCAN+rVV10 in VASP. The learned potential PET-MAD ranked its faces and endings, and with D3 chose the arrangement, and but for magnetic metals and some other magnets set the film's thinning and inner displacements and each slab's far face, which DFT holds as they are. r²SCAN+rVV10 in our DFT code (PAW, 480 eV, dipole correction) relaxed up to 6 Å on each side of the interface, and the same atoms of each slab alone, for up to three pairs of endings. The values are those of the pair with the highest work of separation less the cost of its two cuts, which is the potential's less what the bare slabs gain in DFT.", "check_against_measurements": {"summary": "The works were compared with published values for 30 pairs. The 6 pairs of solid elements, whose values rest on estimated surface energies, were 0.27 J/m² off (root mean square), but the 24 of a metal on a carbide, nitride or boride, mostly measured as liquid drops and then raised by 28% (the median by which the solid metals' calculated surface energies exceed their liquids' measured surface tensions), were 1.3 J/m² too high on average, and their differences hardly beat predicting none (1.15 against 1.26 J/m²). The work functions of 41 faces, nearly all of elements, were 0.31 eV off, and 0.11 eV too low on average. Works between other compounds, and the distance, are unchecked. About a fifth of the library was added after this comparison: most of its magnets, ordered alloys and semimetals, every crystal of over 24 atoms, and those with Pr, Nd or a noble gas.", "properties": {"work of separation": {"bar": "missed, with an error in a change of 1.18 J/m², against a bar of 0.45 and 1.44 for predicting no change", "least_change_taken_as_resolved": "1.45 J/m²"}, "contact potential": {"bar": "missed, with an error in a change of 0.41 eV, against a bar of 0.30 and 0.82 for predicting no change", "least_change_taken_as_resolved": "0.45 eV"}}}, "known_limit": "Where our DFT code holds a lanthanide's 4f shell in the core, it uses pslibrary's PAW files with an added f projector. That projector was set by agreement with VASP, so a repeat in VASP isn't wholly independent.", "warnings": ["The 4f electrons of Ho and Er are held in the core, as for a trivalent atom, by pslibrary's PAW files with an added f projector that was set by agreement with VASP.", "Nothing tests how far the two crystals would react in time, or whether this interface could be grown. Other faces, endings or oxygen contents can give very different values."], "caution": "Some of these results are doubtful; see the notes after them.", "substrate": {"formula": "ErAs", "space_group": "Fm-3m", "lattice_lengths_A": [5.739, 5.739, 5.739], "face": "(100)", "cells_in_the_ending": 1, "outer_planes_before_relaxing": "ErAs, ErAs at 2.9 Å", "on_the_relaxed_bare_face": "each element's outermost atom lies at a depth of 0.0 Å for As and 0.2 Å for Er", "bare_work_function_eV": 4.07}, "film": {"formula": "HoMg", "space_group": "Pm-3m", "lattice_lengths_A": [3.764, 3.764, 3.764], "face": "(100)", "cells_in_the_ending": 1, "outer_planes_before_relaxing": "Ho, Mg at 1.9 Å", "on_the_relaxed_bare_face": "each element's outermost atom lies at a depth of 0.0 Å for Ho and 1.8 Å for Mg", "note": "The lattice lengths are the unstrained crystal's, and the bare levels the strained film's.", "bare_work_function_eV": 3.04}, "fit": "9 cells of HoMg(100) on 8 of ErAs(100), with [001] along [001], in 131.7 Å² and 152 atoms; the film is strained by +1.7% and +1.7% in the plane and −1.9% along its normal", "values": {"work_of_separation_J_per_m2": 1.6, "shortest_distance_across_A": 2.83, "contact_potential_eV": -1.04}, "standard_errors": {}, "definitions": {"work_of_separation_J_per_m2": "The energy to part the interface into two relaxed slabs, with the film still strained.", "shortest_distance_across_A": "The shortest distance between an atom of the substrate and one of the film.", "contact_potential_eV": "The film's work function less the substrate's, on the bare faces that join."}, "search": ["the learned potential PET-MAD, with D3's dispersion, relaxed 32 placings of 2 pairs of endings, and has a work of separation of 1.53 J/m² for this one", "ErAs ends, before relaxing and in one cell of its face, in ErAs, ErAs at 2.9 Å", "HoMg ends, before relaxing and in one cell of its face, in Ho, Mg at 1.9 Å", "the potential has no spin, and was given Y in place of Er and Y in place of Ho"], "other_endings": ["in the same DFT with HoMg ending in Mg, Ho at 1.9 Å, which ranks 0.63 J/m² behind: contact potential −0.48 eV and work of separation 0.98 J/m², with a bare work function of 3.60 eV for HoMg and Mg–As nearest across (its joined cell's furthest atom, of Mg, moved 0.58 Å)"], "bonding": "shortest distance across 2.83 Å (Ho–As, the film's atom first); contacts within 1.17 times their covalent radii and 0.7 Å of both atoms' shortest: Ho–As 13.7 per nm² at 2.83–3.48 Å, Ho–Er 6.1 per nm² at 3.20–3.56 Å", "structure": {"cell_A": [[8.116, 8.116, 0.0], [-8.116, 8.116, 0.0], [0.0, 0.0, 40.96]], "symbols": "Er As Er As Er As Er As Er As Er As Er As Er As Er As Er As Er As Er As Er As Er As Er As Er As Er As Er As Er As Er As Er As Er As Er As Er As Er As Er As Er As Er As Er As Er As Er As Er As Er As Er As Er As Er As Er As Er As Er As Er As Mg Ho Mg Ho Mg Ho Mg Ho Mg Ho Mg Ho Mg Ho Mg Ho Mg Ho Mg Ho Mg Ho Mg Ho Mg Ho Mg Ho Mg Ho Mg Ho Mg Ho Mg Ho Mg Ho Mg Ho Mg Ho Mg Ho Mg Ho Mg Ho Mg Ho Mg Ho Mg Ho Mg Ho Mg Ho Mg Ho Mg Ho Mg Ho Mg Ho Mg Ho Mg Ho Mg Ho", "substrate_atoms": 80, "positions_from_the_learned_potential_A": [[-4.06, 4.06, 6.83], [-2.03, 6.09, 6.68], [-2.03, 6.09, 9.63], [4.05, 12.18, 9.67], [4.06, 12.17, 12.56], [-2.03, 6.09, 12.56], [-2.03, 6.09, 15.4], [-4.06, 4.07, 15.46], [4.01, 12.09, 18.24], [-2.02, 5.92, 19.32], [-4.06, 8.12, 6.83], [-2.03, 10.15, 6.68], [-2.03, 10.15, 9.63], [-4.06, 8.12, 9.67], [-4.06, 8.12, 12.56], [-2.03, 10.14, 12.56], [-2.03, 10.14, 15.39], [-4.02, 8.12, 15.54], [-4.03, 8.11, 18.41], [-2.02, 10.32, 19.35], [-0.0, 0.0, 6.83], [2.03, 2.03, 6.68], [2.03, 2.03, 9.63], [8.11, 8.12, 9.67], [0.0, 0.0, 12.56], [2.03, 2.03, 12.56], [-6.05, 10.13, 15.48], [-8.1, 8.12, 15.39], [8.05, 8.11, 18.1], [-6.07, 10.07, 18.64], [-0.0, 4.06, 6.83], [2.03, 6.09, 6.68], [2.03, 6.09, 9.63], [-0.0, 4.06, 9.67], [-0.0, 4.06, 12.56], [2.03, 6.09, 12.56], [2.0, 6.1, 15.48], [0.01, 4.07, 15.45], [0.06, 3.97, 18.24], [2.02, 6.15, 18.63], [-0.0, 8.12, 6.83], [2.03, 10.15, 6.68], [2.03, 10.15, 9.63], [-0.0, 8.12, 9.67], [0.0, 8.12, 12.56], [2.03, 10.14, 12.56], [2.0, 10.13, 15.48], [-0.04, 8.12, 15.54], [-0.01, 8.11, 18.41], [2.02, 10.07, 18.62], [-0.0, 12.18, 6.83], [-6.09, 6.09, 6.68], [2.03, 14.2, 9.63], [-0.0, 12.18, 9.67], [0.0, 12.17, 12.56], [-6.09, 6.09, 12.56], [-6.06, 6.1, 15.48], [0.01, 12.16, 15.46], [0.06, 12.25, 18.24], [-6.07, 6.16, 18.64], [4.05, 4.06, 6.83], [6.08, 6.09, 6.68], [6.08, 6.09, 9.63], [4.05, 4.06, 9.67], [-4.06, 12.17, 12.56], [-2.03, 14.2, 12.56], [-2.02, 14.18, 15.42], [-4.06, 12.16, 15.46], [4.01, 4.14, 18.24], [-2.02, 14.2, 18.33], [4.05, 8.12, 6.83], [-2.03, 2.03, 6.68], [6.08, 10.15, 9.63], [4.05, 8.12, 9.67], [4.06, 8.12, 12.56], [6.09, 10.14, 12.56], [-2.02, 2.05, 15.42], [4.05, 8.11, 15.38], [4.13, 8.12, 18.09], [-2.02, 2.03, 18.32], [-2.02, 5.4, 34.28], [-4.72, 5.4, 32.35], [-2.02, 5.4, 30.46], [-4.72, 5.4, 28.61], [-2.02, 5.4, 26.76], [-4.76, 5.39, 24.9], [-2.02, 5.37, 23.22], [-4.62, 5.56, 21.18], [0.69, 8.1, 34.28], [-2.02, 8.1, 32.35], [0.69, 8.1, 30.46], [-2.02, 8.1, 28.61], [0.69, 8.1, 26.76], [-2.02, 8.1, 24.97], [0.62, 8.11, 23.13], [-2.02, 8.11, 21.36], [3.4, 10.81, 34.28], [0.69, 10.81, 32.35], [3.39, 10.81, 30.46], [0.69, 10.81, 28.61], [3.39, 10.81, 26.76], [0.72, 10.82, 24.9], [3.41, 10.86, 22.93], [0.59, 10.65, 21.18], [0.69, 2.69, 34.28], [-2.02, 2.69, 32.35], [0.69, 2.69, 30.46], [-2.02, 2.69, 28.61], [0.69, 2.69, 26.76], [-2.02, 2.64, 24.87], [0.68, 2.75, 22.94], [-2.02, 2.79, 21.07], [3.4, 5.4, 34.28], [0.69, 5.4, 32.35], [3.39, 5.4, 30.46], [0.69, 5.4, 28.61], [3.39, 5.4, 26.76], [0.72, 5.39, 24.89], [3.41, 5.34, 22.94], [0.58, 5.56, 21.18], [6.1, 8.1, 34.28], [3.39, 8.1, 32.35], [6.1, 8.1, 30.46], [3.39, 8.1, 28.61], [6.1, 8.1, 26.76], [3.42, 8.1, 24.8], [6.1, 8.09, 22.77], [3.01, 8.08, 21.12], [-4.72, 8.1, 34.28], [-7.43, 8.1, 32.35], [-4.72, 8.1, 30.46], [-7.43, 8.1, 28.61], [-4.72, 8.1, 26.76], [-7.46, 8.11, 24.8], [-4.65, 8.11, 23.14], [-7.04, 8.11, 21.11], [-2.02, 10.81, 34.28], [-4.72, 10.81, 32.35], [-2.02, 10.81, 30.46], [-4.72, 10.81, 28.61], [-2.02, 10.81, 26.76], [-4.76, 10.81, 24.9], [-2.01, 10.83, 23.22], [-4.62, 10.65, 21.18], [0.69, 13.51, 34.28], [-2.02, 13.51, 32.35], [0.69, 13.51, 30.46], [-2.02, 13.51, 28.61], [0.69, 13.51, 26.76], [-2.02, 13.56, 24.87], [0.67, 13.46, 22.94], [-2.02, 13.38, 21.06]], "relaxed_positions_A": [[-4.06, 4.06, 6.83], [-2.03, 6.09, 6.68], [-2.03, 6.09, 9.63], [4.05, 12.18, 9.67], [4.06, 12.17, 12.56], [-2.03, 6.09, 12.56], [-2.03, 6.07, 15.34], [-4.06, 4.06, 15.43], [4.02, 12.07, 18.17], [-2.03, 5.89, 19.28], [-4.06, 8.12, 6.83], [-2.03, 10.15, 6.68], [-2.03, 10.15, 9.63], [-4.06, 8.12, 9.67], [-4.06, 8.12, 12.56], [-2.03, 10.14, 12.56], [-2.03, 10.16, 15.33], [-4.0, 8.12, 15.52], [-4.06, 8.11, 18.33], [-2.03, 10.34, 19.3], [-0.0, 0.0, 6.83], [2.03, 2.03, 6.68], [2.03, 2.03, 9.63], [8.11, 8.12, 9.67], [0.0, 0.0, 12.56], [2.03, 2.03, 12.56], [-6.06, 10.14, 15.43], [-8.1, 8.12, 15.35], [8.05, 8.12, 18.01], [-6.06, 10.08, 18.47], [-0.0, 4.06, 6.83], [2.03, 6.09, 6.68], [2.03, 6.09, 9.63], [-0.0, 4.06, 9.67], [0.0, 4.06, 12.56], [2.03, 6.09, 12.56], [2.0, 6.09, 15.43], [0.01, 4.06, 15.43], [0.05, 3.95, 18.17], [2.0, 6.15, 18.47], [-0.0, 8.12, 6.83], [2.03, 10.15, 6.68], [2.03, 10.15, 9.63], [-0.0, 8.12, 9.67], [0.0, 8.12, 12.56], [2.03, 10.14, 12.56], [2.0, 10.14, 15.43], [-0.05, 8.12, 15.52], [0.01, 8.11, 18.33], [2.0, 10.08, 18.47], [-0.0, 12.18, 6.83], [-6.09, 6.09, 6.68], [2.03, 14.2, 9.63], [-0.0, 12.18, 9.67], [0.0, 12.17, 12.56], [-6.09, 6.09, 12.56], [-6.06, 6.09, 15.43], [0.01, 12.17, 15.43], [0.05, 12.28, 18.17], [-6.06, 6.15, 18.47], [4.05, 4.06, 6.83], [6.08, 6.09, 6.68], [6.08, 6.09, 9.63], [4.05, 4.06, 9.67], [-4.06, 12.17, 12.56], [-2.03, 14.2, 12.56], [-2.03, 14.19, 15.38], [-4.06, 12.17, 15.43], [4.02, 4.16, 18.17], [-2.03, 14.21, 18.26], [4.05, 8.12, 6.83], [-2.03, 2.03, 6.68], [6.08, 10.15, 9.63], [4.05, 8.12, 9.67], [4.06, 8.12, 12.56], [6.09, 10.14, 12.56], [-2.03, 2.04, 15.38], [4.05, 8.12, 15.35], [4.13, 8.12, 18.01], [-2.03, 2.03, 18.26], [-2.02, 5.4, 34.03], [-4.73, 5.4, 32.1], [-2.02, 5.4, 30.21], [-4.73, 5.4, 28.36], [-2.02, 5.4, 26.51], [-4.75, 5.39, 24.7], [-2.02, 5.41, 23.06], [-4.68, 5.56, 21.07], [0.69, 8.1, 34.03], [-2.02, 8.1, 32.1], [0.68, 8.11, 30.21], [-2.02, 8.11, 28.36], [0.68, 8.11, 26.51], [-2.02, 8.11, 24.79], [0.61, 8.11, 23.0], [-2.02, 8.11, 21.24], [3.39, 10.81, 34.03], [0.68, 10.81, 32.1], [3.39, 10.81, 30.21], [0.68, 10.81, 28.36], [3.39, 10.81, 26.51], [0.7, 10.82, 24.7], [3.41, 10.87, 22.81], [0.64, 10.65, 21.07], [0.69, 2.69, 34.03], [-2.02, 2.69, 32.1], [0.68, 2.7, 30.21], [-2.02, 2.7, 28.36], [0.68, 2.7, 26.51], [-2.02, 2.67, 24.7], [0.66, 2.75, 22.81], [-2.02, 2.84, 20.97], [3.39, 5.4, 34.03], [0.68, 5.4, 32.1], [3.39, 5.4, 30.21], [0.68, 5.4, 28.36], [3.39, 5.4, 26.51], [0.7, 5.4, 24.7], [3.41, 5.34, 22.81], [0.64, 5.56, 21.07], [6.1, 8.1, 34.03], [3.39, 8.1, 32.1], [6.09, 8.11, 30.21], [3.39, 8.11, 28.36], [6.09, 8.11, 26.51], [3.41, 8.11, 24.61], [6.09, 8.11, 22.67], [3.03, 8.1, 21.01], [-4.72, 8.1, 34.03], [-7.43, 8.1, 32.1], [-4.73, 8.11, 30.21], [-7.43, 8.11, 28.36], [-4.73, 8.11, 26.51], [-7.46, 8.11, 24.61], [-4.66, 8.11, 23.0], [-7.07, 8.11, 21.01], [-2.02, 10.81, 34.03], [-4.73, 10.81, 32.1], [-2.02, 10.81, 30.21], [-4.73, 10.81, 28.36], [-2.02, 10.81, 26.51], [-4.75, 10.82, 24.7], [-2.02, 10.8, 23.06], [-4.69, 10.65, 21.07], [0.69, 13.51, 34.03], [-2.02, 13.51, 32.1], [0.68, 13.52, 30.21], [-2.02, 13.52, 28.36], [0.68, 13.52, 26.51], [-2.02, 13.54, 24.69], [0.66, 13.46, 22.81], [-2.02, 13.37, 20.97]], "largest_force_eV_per_A": 0.025}, "notes_on_the_results": {"warnings": ["ErAs has few states at its Fermi level, which its faces, strain or doping can therefore move, and it's calculated without spin–orbit coupling."]}, "run_times": ["structure search with the learned potential PET-MAD and D3 (152 atoms): 388 s on 16 vCPUs (AMD EPYC).", "r²SCAN+rVV10 relaxation of a slab in our DFT code, 5 runs (72 to 152 atoms): 133 to 648 s each on 16 vCPUs (AMD EPYC, Intel Xeon).", "r²SCAN+rVV10 single point of a slab in our DFT code, 2 runs (152 atoms): 676 to 1,081 s each on 60 vCPUs (AMD EPYC, Intel Xeon).", "r²SCAN+rVV10 single point of a slab in our DFT code, 3 runs (72 to 80 atoms): 439 to 651 s each on 16 vCPUs (AMD EPYC)."]}